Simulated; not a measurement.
{"formula": "Y3Rh8Pd", "space_group": "R3m", "property": "plasma frequency and Fermi velocity", "method": {"name": "r²SCAN", "program": "The DFT code and BoltzTraP2 26.3.1", "known_error": "In our tests on 28 metals, its plasma frequencies missed the measured ones by 13% in the median and were mostly too high, most of all in the magnets Fe and FeSn, at 1.7 and 2.6 times the measured."}, "notes": ["BoltzTraP2 interpolated the bands from 728 irreducible k-points. The sums over the Fermi surface are at 300 K, without spin–orbit coupling. The plasma frequency is Drude's, unscreened. All electrons are taken to have one mean free path λ, which isn't calculated. Correlations that make electrons heavier are left out.", "These are the figures of the magnetic order that is given, and can change much with that order."], "caution": "The crystal's structure or ground state is in some doubt; see the notes after the results.", "values": {"plasma_frequency_eV": 3.64, "rms_fermi_velocity_1e5_m_per_s": 3.08, "resistivity_times_mean_free_path_1e-16_ohm_m2": 12.8, "lowest_plasma_frequency_eV": 3.43, "highest_plasma_frequency_eV": 3.74, "resistivity_times_mean_free_path_along_best_axis_1e-16_ohm_m2": 12.3, "resistivity_times_mean_free_path_along_worst_axis_1e-16_ohm_m2": 14.0, "spin_polarisation_of_current_percent": 15}, "structure": {"cell": {"a": 5.249, "c": 25.712}, "sites": [["Y", "3a", 0, 0, 0], ["Y", "3a", 0, 0, 0.1309], ["Y", "3a", 0, 0, 0.5179], ["Rh", "3a", 0, 0, 0.3183], ["Rh", "3a", 0, 0, 0.8189], ["Rh", "9b", 0.1669, 0.8331, 0.4015], ["Rh", "9b", 0.167, 0.833, 0.9027], ["Pd", "3a", 0, 0, 0.64]], "relaxed_in": "r²SCAN", "starting_structure": "a calculated one from the Alexandria database"}, "ground_state": {"method": "r²SCAN", "program": "dft", "energy_above_hull_meV_per_atom": 59, "magnetic_order": "ferromagnetic", "kind_of_order_is_decided_in_this_method": false}, "notes_on_the_results": {"notes": ["The plasma frequency is 3.74 eV in the ab plane and 3.43 along c, with a root mean square of 3.64.", "The resistivity times λ is 12.3 × 10⁻¹⁶ Ω m² in the ab plane and 14.0 along c, with a harmonic mean of 12.8.", "The mean plasma frequency is 2.77 eV for the majority spin and 2.37 eV for the minority spin, which add in squares. In these sums the two spins have 0.33 and 0.58 states per eV and atom, with root-mean-square velocities of 3.89 and 2.50 × 10⁵ m/s. With one relaxation time, the current's spin polarisation is 15%, in favour of the majority spin.", "The remaining notes are on the crystal's structure and ground state.", "The magnetic order is undecided, since the lowest states are too close to rank with confidence. DFT often gives a metal weak moments that the real one lacks, so this one's may not be real."]}, "run_times": {"this_property": ["r²SCAN single point with band energies, 8 runs (12 atoms, 512 k-points, spin-polarised): from 55 s (bands at 48 k-points) to 2.6 min (bands at 290 k-points) on 16 vCPUs (Intel Xeon), summing to 15 min.", "BoltzTraP2, band interpolation and Boltzmann transport, 4 runs (12 atoms, 18 bands): from 6 s (48 irreducible k-points) to 10 s (728 irreducible k-points) on 4 vCPUs (AMD EPYC), summing to 29 s.", "Together these used 4.1 vCPU-hours."]}}